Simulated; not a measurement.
{"formula": "Mg2Ni3Rh", "space_group": "R-3m", "property": "magnetic moments under pressure", "method": {"name": "r²SCAN, from cells of slightly less and more volume with the shape and atoms relaxed, at 0 K", "program": "dft", "known_error": "In our tests of r²SCAN on three strongly magnetic metals, the net moment's fall with pressure was within 12% of the measured one in two of them, but three times too small in YFe₂, and in 29 crystals whose d ln m/d ln V was 1 or more, another meta-GGA found no magnetic order in half, and typically differed by a factor of two in the rest."}, "caution": "The crystal's structure or ground state is in some doubt; see the notes after the results.", "structure": {"cell": {"a": 4.774, "c": 12.324}, "sites": [["Mg", "6c", 0, 0, 0.3762], ["Ni", "9d", 0.5, 0, 0.5], ["Rh", "3a", 0, 0, 0]], "relaxed_in": "r²SCAN", "starting_structure": "a calculated one from the Alexandria database"}, "values": {"log_moment_slope_with_log_volume": null, "hydrostatic_bulk_modulus_GPa": 141}, "ground_state": {"method": "r²SCAN", "program": "dft", "energy_above_hull_meV_per_atom": 29, "magnetic_order": "ferromagnetic", "kind_of_order_is_decided_in_this_method": false}, "notes_on_the_results": {"notes": ["With 0.5% less and more volume (steps of 0.005 in ln V), and the shape and atoms relaxed, in the same magnetic order, the pressure changes by +0.717 and −0.694 GPa, which is a bulk modulus of 141 GPa. Each 1% of volume changes a by 0.36% and c by 0.28%.", "The usual steps of 2%, with a looser tolerance on the forces, were set aside, since a cell's spin density had fallen by over half, or doubled. That may be the crystal's own response, in which case these results hold only for small changes of volume, or it may be numerical, as where a run ends in a higher electronic state.", "The three cells that give the values were all relaxed in the DFT code. The run times, inputs and messages also cover those of the larger steps.", "The remaining notes are on the crystal's structure and ground state.", "The crystal lies 29 meV per atom above another structure of this formula, one built by analogy with a form of Mg₂Ni₃Al, in space group P6_3/mmc.", "The magnetic order is undecided, since the lowest states are too close to rank with confidence. DFT often gives a metal weak moments that the real one lacks, so this one's may not be real."]}, "run_times": {"this_property": ["r²SCAN relaxation in a fixed cell, 6 runs (6 atoms, 11×11×11 k-mesh, spin-polarised): from 14 s (1 step) to 20 s (3 steps) on 16 vCPUs (AMD EPYC), summing to 97 s.", "r²SCAN relaxation in a fixed cell, 3 runs (6 atoms, 11×11×11 k-mesh, spin-polarised): from 40 s (1 step) to 80 s (2 steps) on 4 vCPUs (Intel Xeon), summing to 2.8 min.", "Together these used 37 vCPU-minutes."]}}